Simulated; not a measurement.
{"formula": "LuNiC2", "space_group": "Amm2", "property": "sound speeds, the Debye temperature, and rough estimates of the thermal conductivity", "method": {"name": "Christoffel's equation for sound, starting from the crystal as relaxed in revPBE", "program": "dft", "run_in": "revPBE", "by_quantity": ["Debye temperature, longitudinal speed of sound, transverse speed of sound: revPBE, from the elastic constants"], "in_general": "The elastic constants, from strained cells in the ground state's own method, give the speeds and the Debye temperature. Cahill's model gives the conductivity of a glass, and Slack's formula a rough one for the crystal, with no scattering calculated and the anharmonicity guessed from Poisson's ratio. In our test on 51 measured crystals, with r²SCAN's elastic constants, Slack's was typically off by a factor of 2.6, either way. The ground state's own program gives the stresses. Our own scripts fit the elastic constants to them, and apply the published formulas."}, "structure": {"cell": {"a": 3.508, "b": 4.512, "c": 5.989}, "sites": [["Lu", "2a", 0, 0, 0], ["Ni", "2b", 0.5, 0, 0.3888], ["C", "4e", 0.5, 0.1528, 0.7001]], "relaxed_in": "revPBE", "starting_structure": "a calculated one from the Materials Project"}, "values": {"longitudinal_sound_speed_of_a_polycrystal_in_km/s": 5.58, "shear_sound_speed_of_a_polycrystal_in_km/s": 3.24, "Debye_mean_of_the_sound_speeds_in_km/s": 3.55, "highest_sound_speed_in_any_direction_in_km/s": 6.61, "lowest_sound_speed_in_any_direction_in_km/s": 2.89, "acoustic_impedance_of_a_polycrystal_in_MRayl": 50.4, "Debye_temperature_from_the_elastic_constants_in_K": 464, "least_lattice_thermal_conductivity_at_300_K_by_Cahill's_model_in_W/(m_K)": 1.11, "lattice_thermal_conductivity_at_300_K_by_Slack's_formula_in_W/(m_K)": null}, "notes_on_the_results": {"notes": ["Sound, from the elastic constants by the DFT code's revPBE: in a polycrystal 5.58 km/s lengthwise and 3.24 in shear, from a bulk modulus of 155 GPa, a shear modulus of 94.6 GPa and a density of 9.03 g/cm³. Its acoustic impedance is 50.4 MRayl.", "The three waves' speeds in km/s are 4.76, 3.00 and 2.89 along a; 6.56, 3.72 and 2.89 along b; 5.95, 3.72 and 3.00 along c. Over all directions they range from 2.89 to 6.61.", "Debye temperature: 464 K, from a mean speed of 3.55 km/s, which is over the single crystal's directions and weights the slowest waves most.", "Cahill's model gives 1.11 W/(m K) at 300 K for the conductivity that its lattice would have as a glass, which is roughly the least that it could have.", "In revPBE it is a metal, whose electrons carry and scatter heat, so Slack's estimate is left out."]}, "run_times": {"this_calculation": ["revPBE relaxation in a fixed cell for the elastic constants, 6 runs (4 atoms, 8,400 k-points): from 1.7 min to 3.8 min (both of those: 6 steps) on 16 vCPUs, summing to 15 min."]}}